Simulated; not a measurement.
{"formula": "Rb3U2PuTe6", "space_group": "C2/m", "property": "Bader charges", "method": {"name": "r²SCAN+rVV10, with Bader's analysis of the density", "program": "our DFT code", "known_error": "In our tests on over 100 crystals, our DFT code's and VASP's mean charges of an element differed by 0.01 e in the median, and by about 0.3 e at most, in perchlorates, where our DFT code's match a calculation with all the electrons."}, "notes": ["A Bader charge is not an oxidation state: in a salt it's usually smaller, and in an alloy it also counts how the atoms share the space.", "Our own script averages the atoms' charges, and gives any maximum of the density on a bond between two like atoms of a non-metal or metalloid to those atoms.", "The values leave out spin–orbit coupling.", "The remaining notes are on the crystal's structure and ground state.", "A partly filled 5f shell has several states in r²SCAN, and a calculation can end in one that is up to 0.1 eV per atom above the lowest, with another gap and another ranking of the magnetic orders.", "The ground state's moments on uranium and plutonium are the spins alone, without the orbital moments that spin–orbit coupling brings. The real moments on uranium and plutonium, and their order, may be quite different, or they may vanish.", "Spin–orbit coupling, which is left out, splits the 5f bands of uranium and plutonium, and may change the band gap markedly.", "r²SCAN+rVV10 can choose the wrong magnetic order, or give one to a crystal that really has none."], "caution": "The crystal's structure or ground state is in some doubt; see the notes after the results.", "structure": {"cell": {"a": 8.012, "b": 13.758, "c": 8.839, "beta": 107.32}, "sites": [["Rb", "2a", 0, 0, 0], ["Rb", "4g", 0, 0.334, 0], ["U", "4h", 0, 0.167, 0.5], ["Pu", "2d", 0, 0.5, 0.5], ["Te", "4i", 0.2337, 0, 0.706], ["Te", "8j", 0.2361, 0.3335, 0.7069]], "relaxed_in": "r²SCAN+rVV10", "starting_structure": "a calculated one from the Alexandria database"}, "values": {"mean_charges_e": {"Rb": 0.78, "U": 1.74, "Pu": 1.58, "Te": -1.23}, "mean_basin_volumes_Å3": {"Rb": 29.9, "U": 24.6, "Pu": 24.1, "Te": 50.3}}, "ground_state": {"method": "r²SCAN+rVV10", "program": "our DFT code", "energy_above_hull_meV_per_atom": 0, "magnetic_order": "antiferromagnetic"}, "notes_on_the_results": {"notes": ["The remaining notes are on the crystal's structure and ground state.", "In r²SCAN+rVV10, a gap as narrow as this crystal's is often half the real one, or less."]}, "run_times": {"this_property": ["Our DFT code, r²SCAN+rVV10 single point with Bader charges, with its SCF unconverged (48 atoms, 36 k-points, spin-polarised): 27 min on 16 vCPUs (Intel Xeon).", "Our DFT code, r²SCAN+rVV10 single point with Bader charges (48 atoms, 36 k-points, spin-polarised): 71 min on 32 vCPUs (Intel Xeon).", "Together these used 45 vCPU-hours."]}}